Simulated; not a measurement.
{"formula": "Cu2HgGeSeS3", "space_group": "Cm", "property": "infrared spectrum", "method": {"name": "r²SCAN, from the harmonic vibrations at Γ and the Born charges", "program": "dft", "known_error": "In our tests of r²SCAN on 200 measured infrared and Raman lines of 41 crystals, half of the frequencies were within 1.6% and nine in ten within 7%, soft ones worst, but no intensity was compared with a measurement."}, "notes": ["By symmetry, the optical modes are 12A′ + 9A″, seen in both Raman and infrared spectra.", "Only a few kinds of bond are examined in naming a mode's motion, so it may also stretch others.", "The lines are at their harmonic, transverse frequencies. Stability away from Γ wasn't calculated. Intensities are areas, averaged over directions and for a mole of the formula as it's written. A relative one has the largest as 100. Brackets give the direction of the field that is absorbed. Only the main shares of the kinetic energy are given.", "The values leave out spin–orbit coupling.", "The remaining notes are on the crystal's structure and ground state.", "r²SCAN puts Cu's and Ag's filled d levels too high, so such a compound's gap is typically 0.6 to 1.1 eV too narrow, and can close."], "caution": "Some of these results are doubtful; see the notes after them.", "values": {"infrared_active_lines": 21, "strongest_line_cm-1": null}, "structure": {"cell": {"a": 7.894, "b": 7.877, "c": 6.596, "beta": 126.21}, "sites": [["Cu", "4b", 0, 0.2351, 0], ["Hg", "2a", 0.4911, 0, 0.4839], ["Ge", "2a", 0.9815, 0, 0.4806], ["Se", "2a", 0.3548, 0, 0.7649], ["S", "2a", 0.8938, 0, 0.7505], ["S", "4b", 0.3546, 0.2751, 0.2156]], "relaxed_in": "r²SCAN", "starting_structure": "a calculated one from the Open Quantum Materials Database"}, "ground_state": {"method": "r²SCAN", "program": "dft", "energy_above_hull_meV_per_atom": 24, "magnetic_order": "none"}, "notes_on_the_results": {"notes": ["In r²SCAN the least direct gap is only 0.24 eV, under our limit of 0.3 eV, below which the response to a field may not be converged. So the spectrum's numbers are only as calculated, and none but the number of lines counts as a value.", "The Born charges, as means over directions and each element's atoms, are 0.94 for Cu, 2.79 for Hg, 2.88 for Ge, −1.64 for Se and −1.97 for S. A line's dipole needn't follow from the mean Born charges, since their principal values run from −2.59 to −0.84 for Se and from −3.15 to −0.97 for S.", "The highest longitudinal wave lies at 372 cm⁻¹."]}, "run_times": {"this_property": ["r²SCAN DFPT Γ-point phonons, permittivity and Born charges with their ground state (8 atoms, 245 k-points, 11×11×11 k-mesh for the density and further k-points of its own for the field's response): 3.6 min on 16 vCPUs (AMD EPYC)."]}}